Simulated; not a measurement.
{"formula": "Na2SiO3", "space_group": "Cmc2_1", "property": "relaxed structure and ground state", "method": {"name": "r²SCAN+rVV10", "program": "dft", "in_general": "The crystal is relaxed with density functional theory in a plane-wave PAW code, using r²SCAN+rVV10, with spin. That is r²SCAN, a meta-GGA functional, with the nonlocal rVV10 term for dispersion forces. DFT starts from a learned potential's guess (PET-MAD or PET-OMat) where that lies near the starting structure, and from the starting structure too where the guess goes far. A few collinear magnetic orders are tried wherever a moment survives, and the relaxation keeps the starting symmetry unless such an order lowers it. All this is at 0 K, for perfectly ordered crystals, without zero-point energy, spin–orbit coupling or a Hubbard U."}, "values": {"volume_Å3_per_atom": 12.59, "density_g_per_cm3": 2.68, "formation_energy_eV_per_atom": -2.585, "cohesive_energy_eV_per_atom": 5.19, "band_gap_eV": 4.61, "least_direct_gap_eV": 4.9, "magnetic_order": "none"}, "structure": {"cell": {"a": 10.481, "b": 6.041, "c": 4.772}, "sites": [["Na", "8b", 0.1655, 0.1615, 0], ["Si", "4a", 0, 0.3415, 0.46], ["O", "4a", 0, 0.4124, 0.1194], ["O", "8b", 0.1303, 0.2112, 0.5176]], "relaxed_in": "r²SCAN+rVV10", "starting_structure": "a measured one from the Crystallography Open Database", "before_relaxation": {"space_group": "Cmc2_1", "cell": {"a": 10.43, "b": 6.02, "c": 4.81}, "sites": [["Na", "8b", 0.166, 0.161, 0], ["Si", "4a", 0, 0.334, 0.437], ["O", "4a", 0, 0.423, 0.105], ["O", "8b", 0.13, 0.214, 0.5]]}}, "measured": ["Measured at an unlisted temperature: a = 10.430 Å, b = 6.020 Å and c = 4.810 Å (Grund and Pizy, Acta Crystallographica 5, 837, 1952; COD 2310858). The relaxed volume is the same. In the measured cell, the relaxed fractional coordinates put every atom within 0.07 Å of its measured place."], "notes_on_the_results": {"notes": ["Relaxed Na₂SiO₃: space group Cmc2_1, 12 atoms in the primitive cell, 12.59 Å³ per atom, 2.68 g/cm³", "Neighbours: Na has 5 O at 2.28 to 2.52 Å [distorted NaO₅ trigonal bipyramid]. Si has 4 O (2 at 1.60, 1 at 1.67 and 1 at 1.68 Å) [SiO₄ tetrahedron, angles 102 to 117°]. O1 has 2 Si at 1.67 and 1.68 Å (132° apart) and 2 Na at 2.37 Å. O2 has 1 Si at 1.60 Å and 4 Na (2 at 2.28, 1 at 2.35 and 1 at 2.52 Å). The shortest Na–Si distance is 3.00 Å, Si–Si 3.06 Å and Na–Na 3.08 Å.", "Formation energy: −2.585 eV per atom, from bcc Na (space group Im-3m), Si (space group Fd-3m) and O₂ molecules.", "Cohesive energy: 5.19 eV per atom, from free atoms. The elements' own are Na 1.13, Si 4.82, O 2.85. The calculated values leave out spin–orbit coupling, which hardly changes the cohesive energy of this crystal. That estimate has only the changes in the elements' own cohesive energies.", "Magnetism: no moments survive from a start with parallel spins.", "Band gap (r²SCAN+rVV10): 4.61 eV, indirect, from the zone-boundary point k = (0, 0, 0.5) to Γ. The least direct gap is 4.90 eV, at Γ. Here k is in the reciprocal axes of the conventional cell."]}, "run_times": {"this_calculation": ["r²SCAN+rVV10 single point, 2 runs (12 atoms): 14 s (72 k-points, spin-polarised) and 20 s (252 k-points) on 4 vCPUs (Intel Xeon).", "r²SCAN+rVV10 relaxation (12 atoms, 72 k-points, 5 steps): 11 s on 4 vCPUs (Intel Xeon).", "r²SCAN+rVV10 single point with band energies (12 atoms, 72 k-points, bands at 85 k-points): 12 s on 16 vCPUs (Intel Xeon).", "r²SCAN+rVV10 single point with band energies (12 atoms, 72 k-points, bands at 8 k-points): 9 s on 4 vCPUs (Intel Xeon).", "Together these used 6.8 vCPU-minutes."]}}